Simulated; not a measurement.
{"series": "Core levels after adsorption of NHx on bare RuAl(110)", "what_changes": "the number of H", "about": "These values are gathered from the members' own records, and the series may have further members that aren't given here. A pair of members is compared in the methods that have both. The methods disagree on it if two put it in opposite orders, each by more than any stated margin, and it's otherwise too close to tell if one is within that margin. Signs are counted likewise. A percentage is null where the mean size is within the margin. Agreement between methods doesn't show that they're right.", "quantities": [{"quantity": "N 1s binding energy from the Fermi level, in eV", "methods_and_checks": ["Plane-wave PAW DFT in VASP 6.6.1, as the difference of total energies with and without a core hole, corrected on a surface for the hole's periodic images. Each functional takes the same structure, which r²SCAN+rVV10 in our DFT code relaxed, mostly from a learned potential's proposal. Each element's binding energies are tied to one measured line, so the functionals' agreement on their size shows little, and it's their changes between members that test them. The runs have a frozen core, and on our test molecules r²SCAN's 2p shifts of Al, Si, P and S were on average 6 to 7% larger than all-electron PySCF's, by up to 0.6 eV, and some metals' were off by as large a share or more. A small shift whose initial- and final-state parts nearly cancel can be off by a larger one. A member with unlike atoms of an element gives the sort that its note names. Unless the quantity names an element, that atom can be of another element from one member to the next, as the one that binds comes first. Outside metals each face has its own zero, its vacuum level, so a change of binding energy between faces includes that of their potentials, and spectra wouldn't show it as it stands. Members can differ in their site and coverage, and their own records have the known errors."], "members": [{"member": "N", "note": "1s of N, bonded to 2 Ru and Al of the surface; its sort is unchecked against measurements", "r²SCAN": 396.89, "RPBE": 396.98, "PBEsol": 397.19}, {"member": "NH", "note": "1s of N in NH, bonded to H, and to Al and 2 Ru of the surface; its sort is unchecked against measurements", "r²SCAN": 397.1, "RPBE": 397.2, "PBEsol": 397.35}, {"member": "NH2", "note": "1s of N in NH2, bonded to 2 H, and to 2 Ru of the surface; its sort is unchecked against measurements", "r²SCAN": 398.37, "RPBE": 398.43, "PBEsol": 398.52}, {"member": "NH3", "note": "1s of N in NH3, bonded to 3 H, and to Ru of the surface; its sort is unchecked against measurements", "r²SCAN": 400.24, "RPBE": 400.2, "PBEsol": 400.2}], "agreement": {"margin": 0.1, "all methods": {"on_each_member's_sign": {"agree": 4, "disagree": 0}, "on_each_pair's_order": {"agree": 6, "disagree": 0}}, "RPBE against r²SCAN": {"on_each_member's_sign": {"agree": 4, "disagree": 0}, "on_each_pair's_order": {"agree": 6, "disagree": 0}, "mean_difference": 0.0525, "mean_absolute_difference_as_percent_of_the_mean_size": 0.0, "mean_absolute_difference_in_changes_between_members_as_percent_of_their_mean_size": 4.0}, "PBEsol against r²SCAN": {"on_each_member's_sign": {"agree": 4, "disagree": 0}, "on_each_pair's_order": {"agree": 6, "disagree": 0}, "mean_difference": 0.165, "mean_absolute_difference_as_percent_of_the_mean_size": 0.0, "mean_absolute_difference_in_changes_between_members_as_percent_of_their_mean_size": 9.9}}}, {"quantity": "shift from the substrate's own line, of a surface atom that the species has changed, in eV", "methods_and_checks": ["Plane-wave PAW DFT in VASP 6.6.1, as the difference of total energies with and without a core hole, corrected on a surface for the hole's periodic images. Each functional takes the same structure, which r²SCAN+rVV10 in our DFT code relaxed, mostly from a learned potential's proposal. Each element's binding energies are tied to one measured line, so the functionals' agreement on their size shows little, and it's their changes between members that test them. The runs have a frozen core, and on our test molecules r²SCAN's 2p shifts of Al, Si, P and S were on average 6 to 7% larger than all-electron PySCF's, by up to 0.6 eV, and some metals' were off by as large a share or more. A small shift whose initial- and final-state parts nearly cancel can be off by a larger one. A member with unlike atoms of an element gives the sort that its note names. Unless the quantity names an element, that atom can be of another element from one member to the next, as the one that binds comes first. Outside metals each face has its own zero, its vacuum level, so a change of binding energy between faces includes that of their potentials, and spectra wouldn't show it as it stands. Members can differ in their site and coverage, and their own records have the known errors."], "members": [{"member": "N", "note": "3d5/2 of surface Ru bonded to 6 Al and 4 Ru, and to N of the species; its sort is unchecked against measurements", "r²SCAN": 0.73, "RPBE": 0.68, "PBEsol": 0.67}, {"member": "NH", "note": "3d5/2 of surface Ru bonded to 6 Al and 4 Ru, and to N of the species; its sort is unchecked against measurements", "r²SCAN": 0.37, "RPBE": 0.34, "PBEsol": 0.34}, {"member": "NH2", "note": "3d5/2 of surface Ru bonded to 6 Al and 4 Ru, and to N of the species; its sort is unchecked against measurements", "r²SCAN": 0.39, "RPBE": 0.34, "PBEsol": 0.35}, {"member": "NH3", "note": "3d5/2 of surface Ru bonded to 6 Al and 4 Ru, and to N of the species; its sort is unchecked against measurements", "r²SCAN": 0.22, "RPBE": 0.2, "PBEsol": 0.21}], "agreement": {"margin": 0.1, "all methods": {"on_each_member's_sign": {"agree": 4, "disagree": 0}, "on_each_pair's_order": {"agree": 5, "disagree": 0, "too_close_to_tell": 1}}, "RPBE against r²SCAN": {"on_each_member's_sign": {"agree": 4, "disagree": 0}, "on_each_pair's_order": {"agree": 5, "disagree": 0, "too_close_to_tell": 1}, "mean_difference": -0.0375, "mean_absolute_difference_as_percent_of_the_mean_size": 8.8, "mean_absolute_difference_in_changes_between_members_as_percent_of_their_mean_size": 7.1}, "PBEsol against r²SCAN": {"on_each_member's_sign": {"agree": 4, "disagree": 0}, "on_each_pair's_order": {"agree": 5, "disagree": 0, "too_close_to_tell": 1}, "mean_difference": -0.035, "mean_absolute_difference_as_percent_of_the_mean_size": 8.2, "mean_absolute_difference_in_changes_between_members_as_percent_of_their_mean_size": 10.3}}}]}